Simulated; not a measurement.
{"formula": "Al2O3", "space_group": "C2/c", "property": "electric field gradients and quadrupole couplings", "method": {"name": "r²SCAN", "program": "dft", "known_error": "In our tests on 74 crystals, 83 quadrupole couplings of various elements lay typically 10% from the measured ones, and within 25% four times in five, though small ones can be far off."}, "notes": ["The gradients are for atoms at rest. Vzz is the tensor's principal value of largest size. A coupling is the size of eQVzz/h, for the isotope's tabulated quadrupole moment Q (Stone, IAEA, INDC(NDS)-0833, 2021). A site's number counts its element's sites in the structure's order.", "The remaining notes are on the crystal's structure and ground state.", "The gap in r²SCAN is typically 20 to 30% too narrow, by our tests."], "caution": "Some of these results are doubtful; see the notes after them.", "structure": {"cell": {"a": 7.93, "b": 7.917, "c": 12.293, "beta": 107.69}, "sites": [["Al", "4a", 0, 0, 0], ["Al", "4e", 0, 0.1242, 0.25], ["Al", "8f", 0.0892, 0.2595, 0.6599], ["Al", "8f", 0.1652, 0.4864, 0.3421], ["Al", "8f", 0.1725, 0.3646, 0.0825], ["O", "8f", 0.0047, 0.238, 0.9951], ["O", "8f", 0.0791, 0.4983, 0.6695], ["O", "8f", 0.0909, 0.0128, 0.6637], ["O", "8f", 0.1505, 0.2659, 0.8251], ["O", "8f", 0.1733, 0.2571, 0.3239], ["O", "8f", 0.2405, 0.0085, 0.0042]], "relaxed_in": "r²SCAN", "starting_structure": "a calculated one from the Alexandria database"}, "values": {"sites": {"Al1": {"Vzz_1e21_V_per_m2": 1.52, "asymmetry": 0.67, "Vzz_axis": "towards a neighbouring O", "isotope": "27Al", "quadrupole_coupling_size_MHz": 5.38, "highest_NQR_line_MHz": 1.5}, "Al2": {"Vzz_1e21_V_per_m2": 1.7, "asymmetry": 0.35, "Vzz_axis": "along c", "isotope": "27Al", "quadrupole_coupling_size_MHz": 6.03, "highest_NQR_line_MHz": 1.77}, "Al3": {"Vzz_1e21_V_per_m2": -1.37, "asymmetry": 0.94, "Vzz_axis": "at 27° to its shortest bond (to O)", "isotope": "27Al", "quadrupole_coupling_size_MHz": 4.86, "highest_NQR_line_MHz": 1.3}, "Al4": {"Vzz_1e21_V_per_m2": -1.41, "asymmetry": 0.68, "Vzz_axis": "at 44° to its shortest bond (to O)", "isotope": "27Al", "quadrupole_coupling_size_MHz": 5.0, "highest_NQR_line_MHz": 1.39}, "Al5": {"Vzz_1e21_V_per_m2": -1.32, "asymmetry": 0.98, "isotope": "27Al", "quadrupole_coupling_size_MHz": 4.67, "highest_NQR_line_MHz": 1.24}, "O1": {"Vzz_1e21_V_per_m2": -6.33, "asymmetry": 0.5, "isotope": "17O", "quadrupole_coupling_size_MHz": 3.92, "highest_NQR_line_MHz": 1.13}, "O2": {"Vzz_1e21_V_per_m2": 2.77, "asymmetry": 0.27, "isotope": "17O", "quadrupole_coupling_size_MHz": 1.72, "highest_NQR_line_MHz": 0.508}, "O3": {"Vzz_1e21_V_per_m2": 3.36, "asymmetry": 0.08, "isotope": "17O", "quadrupole_coupling_size_MHz": 2.08, "highest_NQR_line_MHz": 0.623}, "O4": {"Vzz_1e21_V_per_m2": 3.41, "asymmetry": 0.29, "isotope": "17O", "quadrupole_coupling_size_MHz": 2.11, "highest_NQR_line_MHz": 0.623}, "O5": {"Vzz_1e21_V_per_m2": -5.93, "asymmetry": 0.6, "isotope": "17O", "quadrupole_coupling_size_MHz": 3.67, "highest_NQR_line_MHz": 1.04}, "O6": {"Vzz_1e21_V_per_m2": -6.31, "asymmetry": 0.49, "isotope": "17O", "quadrupole_coupling_size_MHz": 3.91, "highest_NQR_line_MHz": 1.12}}}, "ground_state": {"method": "r²SCAN", "program": "dft", "energy_above_hull_meV_per_atom": 44, "magnetic_order": "none"}, "notes_on_the_results": {"notes": ["By Löwdin's projections, Al1's p orbital along the axis of Vzz holds 0.40 electrons, and the two across it 0.42 each on average; Al2's p orbital along the axis of Vzz holds 0.38 electrons, and the two across it 0.38 each on average; Al4's p orbital along the axis of Vzz holds 0.42 electrons, and the two across it 0.40 each on average. These counts move charge from anions to cations, so they compare only between sites with like neighbours, and to about 0.03 electron. In our tests an imbalance of under 0.2 electron followed the gradient poorly.", "Where the asymmetry is near 1, Vzz's sign and axis say little.", "The remaining notes are on the crystal's structure and ground state.", "The crystal lies 44 meV per atom above another structure of this formula, a measured one (COD 2300448) in space group R-3c."]}, "run_times": {"this_property": ["r²SCAN single point with electric field gradients (40 atoms, 120 k-points): 12 s on 16 vCPUs (AMD EPYC).", "r²SCAN single point (40 atoms, 120 k-points): 16 s on 16 vCPUs (AMD EPYC).", "Together these used 7.5 vCPU-minutes."]}}